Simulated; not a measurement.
{"formula": "Ti8CoAu3", "space_group": "P4/mmm", "property": "Bader charges", "method": {"name": "r²SCAN, with Bader's analysis of an all-electron density by linearised augmented plane waves (LAPW), on the structure that was relaxed by PAW", "program": "The DFT code, after a first analysis in the DFT code", "known_error": "LAPW is used since a first analysis by PAW showed a very flat density between the atoms. There a small change of the density can create, remove or multiply the electrons outside the atoms, and the DFT code warns that even a small error or strain can change an atom's charge by over 1 e. We give no figure for LAPW's own error, and these values are for one functional, one volume and one k-mesh, and for its default basis. A larger basis can still change or remove a faint maximum."}, "notes": ["Sites are numbered by element in the order of the structure's list, and are given only where an element's atoms differ by 0.05 e or more.", "A Bader charge is not an oxidation state: in a salt it's usually smaller, and in an alloy it also counts how the atoms share the space.", "Our own script averages the atoms' charges, and gives any maximum of the density on a bond between two like atoms of a non-metal or metalloid to those atoms.", "Electrons between the atoms, as in an electride, count as an atom's unless the density has a maximum there.", "The values leave out spin–orbit coupling.", "The remaining notes are on the crystal's structure and ground state.", "r²SCAN puts the magnetic metals Cr, Fe and Co too low in energy beside many of their compounds, so one that has been made can seem unstable, most of all where that element is among its competing phases.", "r²SCAN can give a metal moments that are too large, or that the real one lacks, and can choose the wrong order."], "caution": "The crystal's structure or ground state is in some doubt; see the notes after the results.", "values": {"mean_charges_e": {"Ti": 0.77, "Co": -1.47, "Au": -1.33}, "charges_of_unlike_sites_e": {"Ti1": 0.48, "Ti2": 0.85, "Ti3": 0.91, "Ti4": 0.85}, "mean_basin_volumes_Å3": {"Ti": 13.2, "Co": 18.1, "Au": 23.2}, "electrons_outside_the_atoms_per_formula_unit": 0.69}, "structure": {"cell": {"a": 3.001, "c": 21.764}, "sites": [["Ti", "2g", 0, 0, 0.1535], ["Ti", "2g", 0, 0, 0.3279], ["Ti", "2h", 0.5, 0.5, 0.0687], ["Ti", "2h", 0.5, 0.5, 0.413], ["Co", "1a", 0, 0, 0], ["Au", "1b", 0, 0, 0.5], ["Au", "2h", 0.5, 0.5, 0.2413]], "relaxed_in": "r²SCAN", "starting_structure": "a guess, made by putting other elements into a structure that a learned potential had relaxed, and scaling its cell"}, "ground_state": {"method": "r²SCAN", "program": "dft", "energy_above_hull_meV_per_atom": 62, "magnetic_order": "antiferromagnetic", "kind_of_order_is_decided_in_this_method": false}, "notes_on_the_results": {"notes": ["The density has maxima away from the nuclei, whose 0.69 electrons per formula unit belong to no atom.", "Those maxima are faint: on the way to a nearby nucleus the density falls by at most 0.66%. The charges of a formula unit's atoms add up to the electrons outside the atoms, and so depend on them too.", "Without the faint maxima, the charge of one of Ti's sites would be about 0.17 e lower, by a rough estimate that shares each maximum equally among its nearest atoms.", "No other run in this record confirms LAPW's figures.", "The LAPW run was spin-polarised, and its cell of 24 atoms ended with an absolute magnetisation of 4.31 μB, for the first analysis's 4.22.", "The remaining notes are on the crystal's structure and ground state.", "The magnetic order is undecided, since the lowest states are too close to rank with confidence."]}, "run_times": {"this_property": ["r²SCAN single point with Bader charges (24 atoms, 256 k-points, spin-polarised): 91 s on 16 vCPUs (AMD EPYC).", "r²SCAN all-electron LAPW single point with Bader charges (24 atoms, 256 k-points, spin-polarised): 13 min on 16 vCPUs (Intel Xeon).", "Together these used 4.0 vCPU-hours."]}}